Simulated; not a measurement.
{"formula": "Fe2Sb", "space_group": "P4/nmm", "property": "magnetic moments under pressure", "method": {"name": "r²SCAN, from cells of slightly less and more volume with the shape and atoms relaxed, at 0 K", "program": "dft", "known_error": "In our tests of r²SCAN on three strongly magnetic metals, the net moment's fall with pressure was within 12% of the measured one in two of them, but three times too small in YFe₂, and in 29 crystals whose d ln m/d ln V was 1 or more, another meta-GGA found no magnetic order in half, and typically differed by a factor of two in the rest."}, "notes": ["The values leave out spin–orbit coupling.", "The remaining notes are on the crystal's structure and ground state.", "r²SCAN puts the magnetic metals Cr, Fe and Co too low in energy beside many of their compounds, so one that has been made can seem unstable, most of all where that element is among its competing phases.", "r²SCAN can give a metal moments that are too large, or that the real one lacks, and can choose the wrong order."], "structure": {"origin_choice": 2, "cell": {"a": 4.025, "c": 6.038}, "sites": [["Fe", "2a", 0.75, 0.25, 0], ["Fe", "2c", 0.25, 0.25, 0.2398], ["Sb", "2c", 0.25, 0.25, 0.7025]], "relaxed_in": "r²SCAN", "starting_structure": "a guess, made by putting other elements into a known structure and scaling its cell"}, "values": {"log_moment_slope_with_log_volume": 0.48, "hydrostatic_bulk_modulus_GPa": 92.9}, "ground_state": {"method": "r²SCAN", "program": "dft", "energy_above_hull_meV_per_atom": 42, "magnetic_order": "antiferromagnetic"}, "notes_on_the_results": {"notes": ["With 2% less and more volume (steps of 0.02 in ln V), and the shape and atoms relaxed, in the same magnetic order, the pressure changes by +1.95 and −1.76 GPa, which is a bulk modulus of 92.9 GPa. Each 1% of volume changes a by 0.37% and c by 0.26%.", "The integral of the spin density's size, which is 1.98 μB per atom, changes by −0.98% when squeezed and by +0.93% when stretched, so d ln m/d ln V is 0.48."]}, "run_times": {"this_property": ["r²SCAN relaxation in a fixed cell, 5 runs (12 atoms, 432 k-points, spin-polarised): from 25 s (1 step) to 72 s (4 steps) on 16 vCPUs (Intel Xeon), summing to 4.1 min."]}}